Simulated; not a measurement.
{"formula": "LiDySn", "space_group": "P6_3mc", "property": "surface energy and work function", "of": {"face": "(0 0 0 1)", "terminations": ["half a plane of Dy, with 3 Li at 1.49 Å beneath it as cut", "half a plane of Dy, with Li at 1.29 Å beneath it as cut"]}, "method": {"name": "r²SCAN on a slab", "program": "our DFT code", "known_error": "In our r²SCAN tests, work functions were 0.2 eV too low on average and up to 0.7 (37 faces of 16 crystals), and five elements' mean surface energies within 21% of measurement; compounds' are untested."}, "notes": ["The surface stress is rough: in our test on one face of a metal, it went from 0.8 to 1.9 N/m with the mesh and the thickness.", "The cut leaves half of one plane on each side, and a face that ends in a whole plane can have very different values.", "The cut breaks 16.0 Dy–Sn (3.17 to 3.35 Å), 16.0 Li–Dy (3.10 to 3.44 Å), 5.3 Dy–Dy (3.67 to 3.69 Å) and 5.3 Li–Sn (3.04 to 3.23 Å) bonds per nm², for the two new faces together.", "The slab's two sides differ, so its energy and stress are their means, and any pair of numbers is in the order of the terminations.", "The slab is bare and stoichiometric. A learned potential (PET-OMat) chose its cut and starting positions, from which r²SCAN relaxed it, with its middle held. A reconstruction may have been missed, and no other thickness was tried.", "The values leave out spin–orbit coupling.", "The remaining notes are on the crystal's structure and ground state.", "Dy is calculated as trivalent, with its 4f electrons held in the core, so their moment and levels are left out. Its PAW file is pslibrary's, regenerated with an added f projector that was set by agreement with VASP.", "The ground state's values with spin–orbit coupling are our DFT code's without it, plus the changes that VASP finds in r²SCAN, since our DFT code can't add it with our PAW files that hold 4f electrons in the core."], "caution": "The crystal's structure or ground state is in some doubt; see the notes after the results.", "structure": {"cell": {"a": 9.315, "c": 7.349}, "sites": [["Li", "2b", "1/3", "2/3", 0], ["Li", "6c", 0.1668, 0.8332, 0.3818], ["Dy", "2a", 0, 0, 0.1729], ["Dy", "6c", 0.4883, 0.5117, 0.679], ["Sn", "2b", "1/3", "2/3", 0.4135], ["Sn", "6c", 0.1667, 0.8333, 0.9429]], "relaxed_in": "r²SCAN", "starting_structure": "a calculated one from the Materials Project", "slab": {"atoms": 48, "thickness_A": 14.7, "surface_cell": {"a": 9.32, "b": 9.32, "gamma": 120.0}}}, "values": {"mean_surface_energy_J_per_m2": 1.26, "work_function_eV": [2.18, 2.27], "mean_tensile_surface_stress_averaged_over_directions_N_per_m": 0.1, "outer_atoms_move_out_from_slab_middle_A": [{"Dy": -0.34}, {"Dy": -0.27}]}, "ground_state": {"method": "r²SCAN", "program": "our DFT code", "energy_above_hull_meV_per_atom": 0, "magnetic_order_without_4f_moments": "none"}, "notes_on_the_results": {"notes": ["Another cut of this face gives 1.44 J/m², as the mean of its two sides.", "Another cut of this face gives 1.34 J/m², as the mean of its two sides.", "The remaining notes are on the crystal's structure and ground state.", "The ground state's bands, in r²SCAN, touch or overlap only slightly, and that functional can close a real gap."]}, "run_times": {"this_property": ["The learned potential PET-OMat, first guess at the structure, which DFT may not use (24 atoms): 9 s on 4 vCPUs (Intel Xeon).", "The learned potential PET-OMat, screening and relaxations of candidate slabs, 4 runs: from 85 s (at most 112 atoms, 1 face) to 5.5 min (at most 112 atoms, 10 faces) on 16 vCPUs (AMD EPYC), summing to 12 min.", "Our DFT code, r²SCAN relaxation in a fixed cell, 7 runs (cell with vacuum): from 55 s (48 atoms, 16 k-points, 6 steps) to 5.5 min (96 atoms, 12 k-points, 7 steps) on 16 vCPUs (AMD EPYC), summing to 13 min.", "Our DFT code, r²SCAN single point, 11 runs: from 23 s (24 atoms, 324 k-points) to 8.5 min (96 atoms, 20 k-points, cell with vacuum) on 16 vCPUs, summing to 22 min.", "Together these used 12 vCPU-hours.", "These runs were for 7 cuts of its faces together."]}}